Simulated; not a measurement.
{"formula": "CsLiNpO3", "space_group": "Cmcm", "property": "Mössbauer parameters", "of": {"nucleus": "237Np"}, "method": {"name": "r²SCAN", "program": "dft", "known_error": "In our tests its isomer shifts missed 6 measured ones by 6 mm/s on average, of a range of 92."}, "notes": ["The parameters are for atoms at rest. They are calculated with harder PAW data than usual. Velocities are for the γ ray of 59.54 keV. They are calculated without the U, on the structure and in the magnetic order that r²SCAN+U gave. The coupling is eQVzz, for the ground level's tabulated quadrupole moment Q of +3886 mb (Stone, IAEA, INDC(NDS)-0833, 2021).", "The isomer shift is against NpAl₂, from the density at the nucleus by a straight line that is fitted to the measured shifts of 6 sites. So few sites, of which only one is in a metal, make the known error itself unsure. The one of Np(VI) was missed by 16 mm/s when it was left out of the fit. We haven't compared this nucleus's calculated couplings with measured ones.", "Spin–orbit coupling is left out, which can move the gradients at and beside Np. In our tests it moved some heavy elements' by next to nothing, and Bi's in Bi₂Se₃ by over half.", "The gradients are those of the magnetic state, whose order, uneven filling of the orbitals or slight distortion can give a site a gradient or an asymmetry that the structure's symmetry forbids.", "The remaining notes are on the crystal's structure and ground state.", "The ground state's moments on neptunium are the spins alone, without the orbital moments that spin–orbit coupling brings. The real moments on neptunium, and their order, may be quite different, or they may vanish.", "r²SCAN+U can choose the wrong magnetic order, or give one to a crystal that really has none."], "caution": "The crystal's structure or ground state is in some doubt; see the notes after the results.", "structure": {"cell": {"a": 3.576, "b": 13.108, "c": 8.978}, "sites": [["Cs", "4c", 0, 0.2667, 0.25], ["Li", "4c", 0, 0.5461, 0.25], ["Np", "4a", 0, 0, 0], ["O", "4c", 0, 0.9717, 0.25], ["O", "8f", 0, 0.3995, 0.5519]], "relaxed_in": "r²SCAN+U (U = 1 eV on Np)", "starting_structure": "a calculated one from the Alexandria database"}, "values": {"sites": {"Np": {"isomer_shift_mm_per_s": -6, "quadrupole_coupling_mm_per_s": null}}}, "ground_state": {"method": "r²SCAN+U", "program": "dft", "energy_above_hull_meV_per_atom": 0, "magnetic_order": "antiferromagnetic"}, "notes_on_the_results": {"notes": ["At Np the calculation gives a quadrupole coupling eQVzz of +110.42 mm/s, from Vzz = +56.4 at 59° to its shortest bond (to O) and η = 0.58, with Vzz in 10²¹ V/m².", "No quadrupole coupling is given as a value, since the f shell may be partly filled, and this calculation can't be relied on for which of its orbitals are filled.", "No hyperfine field is given, since at Np it usually comes mostly from the 5f electrons' orbital moment, which needs spin–orbit coupling.", "The remaining notes are on the crystal's structure and ground state.", "The electrons with a U may settle in several states, and this is the lowest that a search found in this cell."]}, "run_times": {"this_property": ["r²SCAN single point (12 atoms, 40 k-points, spin-polarised): 77 s on 4 vCPUs (Intel Xeon).", "r²SCAN single point (12 atoms, 270 k-points, spin-polarised): 57 s on 16 vCPUs (Intel Xeon).", "r²SCAN single point with electric field gradients (12 atoms, 270 k-points, spin-polarised, 800 eV cutoff): 3.6 min on 16 vCPUs (Intel Xeon).", "Together these used 78 vCPU-minutes."]}}